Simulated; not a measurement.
{"material": "Cmcm ZrSi₂(021) on P6₃/mmc Be(10-10)", "family": "joints between two conductors", "design": {"substrate": "Be", "film": "ZrSi2", "fit": 1}, "method": "One abrupt interface between two stoichiometric slabs in vacuum, at 0 K, with the film strained to the substrate. Indices are on the axes of each space group's standard setting. Each crystal was relaxed beforehand in r²SCAN+rVV10 in VASP. The learned potential PET-MAD ranked its faces and endings, and with D3 chose the arrangement, and but for magnetic metals and some other magnets set the film's thinning and inner displacements and each slab's far face, which DFT holds as they are. r²SCAN+rVV10 in our DFT code (PAW, 480 eV, dipole correction) relaxed up to 6 Å on each side of the interface, and the same atoms of each slab alone, for up to three pairs of endings. The values are those of the pair with the highest work of separation less the cost of its two cuts, which is the potential's less what the bare slabs gain in DFT.", "check_against_measurements": {"summary": "The works were compared with published values for 30 pairs. The 6 pairs of solid elements, whose values rest on estimated surface energies, were 0.27 J/m² off (root mean square), but the 24 of a metal on a carbide, nitride or boride, mostly measured as liquid drops and then raised by 28% (the median by which the solid metals' calculated surface energies exceed their liquids' measured surface tensions), were 1.3 J/m² too high on average, and their differences hardly beat predicting none (1.15 against 1.26 J/m²). The work functions of 41 faces, nearly all of elements, were 0.31 eV off, and 0.11 eV too low on average. Works between other compounds, and the distance, are unchecked. About a fifth of the library was added after this comparison: most of its magnets, ordered alloys and semimetals, every crystal of over 24 atoms, and those with Pr, Nd or a noble gas.", "properties": {"work of separation": {"bar": "missed, with an error in a change of 1.18 J/m², against a bar of 0.45 and 1.44 for predicting no change", "least_change_taken_as_resolved": "1.45 J/m²"}, "contact potential": {"bar": "missed, with an error in a change of 0.41 eV, against a bar of 0.30 and 0.82 for predicting no change", "least_change_taken_as_resolved": "0.45 eV"}}}, "warnings": ["Nothing tests how far the two crystals would react in time, or whether this interface could be grown. Other faces, endings or oxygen contents can give very different values."], "substrate": {"formula": "Be", "space_group": "P6_3/mmc", "lattice_lengths_A": [2.261, 2.261, 3.574], "face": "(10-10)", "cells_in_the_ending": 1, "outer_planes_before_relaxing": "Be, Be at 0.7 Å, Be at 2.0 Å, Be at 2.6 Å", "bare_work_function_eV": 4.58}, "film": {"formula": "ZrSi2", "space_group": "Cmcm", "lattice_lengths_A": [3.682, 14.811, 3.664], "face": "(021)", "cells_in_the_ending": 1, "outer_planes_before_relaxing": "Si, Si at 0.3 Å, Zr₂ at 1.2 Å, Si at 2.0 Å", "on_the_relaxed_bare_face": "each element's outermost atom lies at a depth of 0.0 Å for Si and 1.1 Å for Zr", "note": "The lattice lengths are the unstrained crystal's, and the bare levels the strained film's.", "bare_work_function_eV": 4.84}, "fit": "3 cells of ZrSi₂(021) on 11 of Be(10-10), with [3-12] along [4-84-3], in 88.9 Å² and 204 atoms; the film is strained by −0.4% and −2.2% in the plane and +0.8% along its normal", "values": {"work_of_separation_J_per_m2": 2.33, "shortest_distance_across_A": 2.1, "contact_potential_eV": 0.27}, "standard_errors": {}, "definitions": {"work_of_separation_J_per_m2": "The energy to part the interface into two relaxed slabs, with the film still strained.", "shortest_distance_across_A": "The shortest distance between an atom of the substrate and one of the film.", "contact_potential_eV": "The film's work function less the substrate's, on the bare faces that join."}, "search": ["the learned potential PET-MAD, with D3's dispersion, relaxed 32 placings, and has a work of separation of 2.75 J/m² for this one", "Be ends, before relaxing and in one cell of its face, in Be, Be at 0.7 Å, Be at 2.0 Å, Be at 2.6 Å", "ZrSi₂ ends, before relaxing and in one cell of its face, in Si, Si at 0.3 Å, Zr₂ at 1.2 Å, Si at 2.0 Å"], "other_endings": [], "bonding": "shortest distance across 2.10 Å (Si–Be, the film's atom first); contacts within 1.17 times their covalent radii and 0.7 Å of both atoms' shortest: Si–Be 16.9 per nm² at 2.10–2.40 Å, Zr–Be 11.2 per nm² at 2.60–3.08 Å", "structure": {"cell_A": [[-9.046, -3.574, 0.0], [6.784, -7.148, 0.0], [0.0, 0.0, 38.4]], "symbols": "Be Be Be Be Be Be Be Be Be Be Be Be Be Be Be Be Be Be Be Be Be Be Be Be Be Be Be Be Be Be Be Be Be Be Be Be Be Be Be Be Be Be Be Be Be Be Be Be Be Be Be Be Be Be Be Be Be Be Be Be Be Be Be Be Be Be Be Be Be Be Be Be Be Be Be Be Be Be Be Be Be Be Be Be Be Be Be Be Be Be Be Be Be Be Be Be Be Be Be Be Be Be Be Be Be Be Be Be Be Be Be Be Be Be Be Be Be Be Be Be Be Be Be Be Be Be Be Be Be Be Be Be Si Si Zr Zr Si Si Si Si Zr Zr Si Si Si Si Zr Zr Si Si Si Si Zr Zr Si Si Si Si Zr Zr Si Si Si Si Zr Zr Si Si Si Si Zr Zr Si Si Si Si Zr Zr Si Si Si Si Zr Zr Si Si Si Si Zr Zr Si Si Si Si Zr Zr Si Si Si Si Zr Zr Si Si", "substrate_atoms": 132, "positions_from_the_learned_potential_A": [[1.12, -8.04, 7.3], [-0.0, -9.83, 7.85], [2.26, -8.04, 9.2], [-5.65, -2.68, 9.8], [1.13, -8.04, 11.13], [-6.78, -2.68, 11.75], [2.26, -8.04, 13.05], [-5.66, -2.69, 13.68], [1.09, -8.06, 14.96], [-6.79, -2.69, 15.7], [2.23, -8.05, 16.75], [-5.62, -2.8, 17.57], [-3.4, -4.46, 7.3], [-4.53, -6.25, 7.85], [-2.26, -4.47, 9.2], [-3.39, -6.25, 9.8], [-3.39, -4.47, 11.13], [-4.52, -6.25, 11.75], [-2.26, -4.47, 13.05], [-3.39, -6.25, 13.7], [-3.39, -4.47, 14.99], [-4.55, -6.25, 15.66], [-2.27, -4.43, 17.02], [-3.48, -6.13, 17.63], [3.39, -8.04, 7.3], [-4.53, -2.68, 7.85], [4.52, -8.04, 9.2], [-3.39, -2.68, 9.8], [3.39, -8.04, 11.13], [-4.52, -2.68, 11.75], [4.52, -8.04, 13.05], [-3.39, -2.69, 13.67], [3.41, -8.05, 14.97], [-4.53, -2.7, 15.59], [4.55, -8.01, 16.86], [-3.38, -2.54, 17.5], [-1.14, -4.46, 7.3], [-2.27, -6.25, 7.85], [-0.0, -4.47, 9.2], [-1.13, -6.25, 9.8], [-1.13, -4.47, 11.13], [-2.26, -6.25, 11.75], [-0.0, -4.47, 13.05], [-1.14, -6.26, 13.72], [-1.15, -4.47, 15.02], [-2.26, -6.25, 15.74], [-0.03, -4.48, 16.86], [-1.04, -6.2, 17.76], [-1.14, -0.89, 7.3], [-2.27, -2.68, 7.85], [-0.0, -0.89, 9.2], [-1.13, -2.68, 9.8], [-1.13, -0.89, 11.13], [-2.26, -2.68, 11.75], [-0.0, -0.89, 13.05], [-1.13, -2.68, 13.7], [-1.1, -0.88, 15.0], [-2.26, -2.67, 15.64], [0.0, -0.89, 16.92], [-1.21, -2.62, 17.66], [1.12, -4.46, 7.3], [-0.0, -6.25, 7.85], [2.26, -4.47, 9.2], [1.13, -6.25, 9.8], [1.13, -4.47, 11.13], [0.0, -6.25, 11.75], [2.26, -4.47, 13.05], [1.12, -6.26, 13.67], [1.1, -4.48, 14.96], [0.0, -6.27, 15.67], [2.21, -4.55, 16.78], [1.22, -6.27, 17.56], [-7.92, -4.46, 7.3], [-0.0, -2.68, 7.85], [-6.79, -4.47, 9.2], [1.13, -2.68, 9.8], [-7.92, -4.47, 11.13], [0.0, -2.68, 11.75], [-6.78, -4.47, 13.05], [1.13, -2.68, 13.69], [-7.9, -4.48, 15.01], [-0.01, -2.68, 15.65], [-6.77, -4.54, 17.0], [1.02, -2.75, 17.67], [-1.14, -8.04, 7.3], [-2.27, -9.83, 7.85], [-0.0, -8.04, 9.2], [-1.13, -9.83, 9.8], [-1.13, -8.04, 11.13], [-2.26, -9.83, 11.75], [-0.0, -8.04, 13.05], [-1.13, -9.82, 13.72], [-1.14, -8.03, 15.03], [-2.24, -9.8, 15.71], [-0.01, -8.04, 17.02], [-1.1, -9.87, 17.7], [3.39, -4.46, 7.3], [2.26, -6.25, 7.85], [-4.52, -8.04, 9.2], [3.39, -6.25, 9.8], [3.39, -4.47, 11.13], [2.26, -6.25, 11.75], [-4.52, -8.04, 13.05], [3.4, -6.25, 13.65], [3.4, -4.47, 14.99], [2.25, -6.3, 15.54], [-4.48, -8.04, 16.95], [3.43, -6.34, 17.36], [-5.66, -4.46, 7.3], [2.26, -2.68, 7.85], [-4.52, -4.47, 9.2], [-5.65, -6.25, 9.8], [-5.65, -4.47, 11.13], [2.26, -2.68, 11.75], [-4.52, -4.47, 13.05], [-5.65, -6.26, 13.69], [-5.67, -4.48, 15.0], [2.23, -2.71, 15.66], [-4.47, -4.43, 16.88], [-5.8, -6.56, 17.67], [-3.4, -8.04, 7.3], [4.52, -6.25, 7.85], [-2.26, -8.04, 9.2], [5.65, -6.25, 9.8], [-3.39, -8.04, 11.13], [4.52, -6.25, 11.75], [-2.26, -8.04, 13.05], [5.67, -6.24, 13.7], [-3.37, -8.01, 15.02], [4.56, -6.23, 15.58], [-2.29, -7.99, 17.15], [5.63, -6.26, 17.61], [-0.95, -0.53, 31.1], [-6.32, -4.94, 30.63], [4.52, -5.51, 30.03], [-1.13, -9.85, 29.86], [-5.27, -3.31, 29.14], [-1.14, -0.48, 28.76], [-8.05, -4.55, 27.84], [3.5, -5.27, 27.42], [-2.94, -9.44, 26.74], [-6.27, -3.07, 26.47], [3.89, -7.25, 25.8], [0.4, -0.83, 25.46], [-6.53, -4.89, 24.49], [5.05, -5.62, 24.16], [-1.39, -9.79, 23.46], [2.84, -7.01, 23.2], [5.44, -7.6, 22.46], [-7.04, -4.73, 22.18], [3.33, -5.3, 21.19], [-2.47, -9.58, 20.84], [-6.58, -2.95, 20.24], [4.39, -7.42, 19.78], [0.35, -0.83, 19.16], [-5.34, -4.92, 18.92], [-2.46, -7.68, 31.1], [1.22, -8.52, 30.63], [-3.77, -5.51, 30.03], [-0.38, -6.28, 29.86], [2.27, -6.88, 29.14], [-2.65, -7.63, 28.76], [-0.51, -8.12, 27.84], [-4.79, -5.27, 27.42], [-2.19, -5.87, 26.74], [1.27, -6.65, 26.47], [-4.4, -7.25, 25.8], [-1.11, -7.98, 25.46], [1.0, -8.46, 24.49], [-3.24, -5.62, 24.16], [-0.64, -6.21, 23.45], [-5.46, -7.01, 23.2], [-2.85, -7.61, 22.47], [0.47, -8.32, 22.19], [-4.89, -5.25, 21.23], [-1.75, -5.98, 20.85], [0.87, -6.52, 20.26], [-3.92, -7.44, 19.82], [-1.26, -8.03, 19.23], [2.02, -8.51, 18.91], [-1.7, -4.1, 31.1], [1.97, -4.94, 30.63], [-3.02, -1.94, 30.03], [0.38, -2.71, 29.86], [3.02, -3.31, 29.14], [-1.9, -4.06, 28.76], [0.24, -4.55, 27.84], [-4.04, -1.7, 27.42], [-1.43, -2.3, 26.74], [2.02, -3.07, 26.47], [-3.65, -3.67, 25.8], [-0.36, -4.4, 25.46], [1.76, -4.89, 24.49], [-2.49, -2.05, 24.16], [0.13, -2.63, 23.46], [-4.69, -3.42, 23.2], [-2.08, -4.01, 22.46], [1.23, -4.74, 22.18], [-4.19, -1.68, 21.2], [-0.9, -2.4, 20.83], [1.79, -2.95, 20.26], [-3.09, -3.8, 19.81], [-0.42, -4.3, 19.14], [2.76, -5.03, 18.89]], "relaxed_positions_A": [[1.12, -8.04, 7.3], [-0.0, -9.83, 7.85], [2.26, -8.04, 9.2], [-5.65, -2.68, 9.8], [1.13, -8.04, 11.13], [-6.78, -2.68, 11.75], [2.26, -8.04, 13.05], [-5.66, -2.69, 13.69], [1.09, -8.06, 14.98], [-6.79, -2.69, 15.7], [2.25, -8.06, 16.78], [-5.63, -2.81, 17.62], [-3.4, -4.46, 7.3], [-4.53, -6.25, 7.85], [-2.26, -4.47, 9.2], [-3.39, -6.25, 9.8], [-3.39, -4.47, 11.13], [-4.52, -6.25, 11.75], [-2.26, -4.47, 13.05], [-3.38, -6.25, 13.72], [-3.39, -4.47, 15.01], [-4.55, -6.25, 15.69], [-2.23, -4.43, 17.15], [-3.52, -6.12, 17.7], [3.39, -8.04, 7.3], [-4.53, -2.68, 7.85], [4.52, -8.04, 9.2], [-3.39, -2.68, 9.8], [3.39, -8.04, 11.13], [-4.52, -2.68, 11.75], [4.52, -8.04, 13.05], [-3.39, -2.68, 13.68], [3.42, -8.04, 14.98], [-4.53, -2.7, 15.61], [4.56, -8.01, 16.88], [-3.38, -2.54, 17.55], [-1.14, -4.46, 7.3], [-2.27, -6.25, 7.85], [-0.0, -4.47, 9.2], [-1.13, -6.25, 9.8], [-1.13, -4.47, 11.13], [-2.26, -6.25, 11.75], [0.0, -4.47, 13.05], [-1.14, -6.26, 13.74], [-1.15, -4.47, 15.06], [-2.26, -6.24, 15.8], [-0.01, -4.49, 16.9], [-0.97, -6.23, 17.79], [-1.14, -0.89, 7.3], [-2.27, -2.68, 7.85], [-0.0, -0.89, 9.2], [-1.13, -2.68, 9.8], [-1.13, -0.89, 11.13], [-2.26, -2.68, 11.75], [0.0, -0.89, 13.05], [-1.13, -2.68, 13.72], [-1.09, -0.88, 15.02], [-2.27, -2.67, 15.68], [0.02, -0.9, 16.96], [-1.18, -2.6, 17.72], [1.12, -4.46, 7.3], [-0.0, -6.25, 7.85], [2.26, -4.47, 9.2], [1.13, -6.25, 9.8], [1.13, -4.47, 11.13], [0.0, -6.25, 11.75], [2.26, -4.47, 13.05], [1.12, -6.26, 13.68], [1.1, -4.49, 14.97], [0.01, -6.28, 15.69], [2.22, -4.56, 16.81], [1.23, -6.31, 17.58], [-7.92, -4.46, 7.3], [-0.0, -2.68, 7.85], [-6.79, -4.47, 9.2], [1.13, -2.68, 9.8], [-7.92, -4.47, 11.13], [0.0, -2.68, 11.75], [-6.78, -4.47, 13.05], [1.13, -2.68, 13.69], [-7.9, -4.47, 15.01], [0.0, -2.69, 15.68], [-6.76, -4.55, 17.0], [1.01, -2.74, 17.67], [-1.14, -8.04, 7.3], [-2.27, -9.83, 7.85], [-0.0, -8.04, 9.2], [-1.13, -9.83, 9.8], [-1.13, -8.04, 11.13], [-2.26, -9.83, 11.75], [0.0, -8.04, 13.05], [-1.13, -9.82, 13.72], [-1.14, -8.03, 15.04], [-2.24, -9.8, 15.76], [-0.02, -8.05, 17.02], [-1.09, -9.88, 17.73], [3.39, -4.46, 7.3], [2.26, -6.25, 7.85], [-4.52, -8.04, 9.2], [3.39, -6.25, 9.8], [3.39, -4.47, 11.13], [2.26, -6.25, 11.75], [-4.52, -8.04, 13.05], [3.4, -6.25, 13.67], [3.41, -4.48, 15.0], [2.25, -6.29, 15.56], [-4.49, -8.05, 17.0], [3.44, -6.36, 17.4], [-5.66, -4.46, 7.3], [2.26, -2.68, 7.85], [-4.52, -4.47, 9.2], [-5.65, -6.25, 9.8], [-5.65, -4.47, 11.13], [2.26, -2.68, 11.75], [-4.52, -4.47, 13.05], [-5.65, -6.26, 13.7], [-5.66, -4.49, 15.0], [2.24, -2.71, 15.67], [-4.45, -4.42, 16.9], [-5.82, -6.56, 17.72], [-3.4, -8.04, 7.3], [4.52, -6.25, 7.85], [-2.26, -8.04, 9.2], [5.65, -6.25, 9.8], [-3.39, -8.04, 11.13], [4.52, -6.25, 11.75], [-2.26, -8.04, 13.05], [5.67, -6.24, 13.72], [-3.38, -8.01, 15.04], [4.56, -6.23, 15.62], [-2.31, -7.99, 17.27], [5.64, -6.29, 17.72], [-0.96, -0.54, 31.19], [-6.33, -4.95, 30.72], [4.51, -5.52, 30.11], [-1.14, -9.86, 29.95], [-5.28, -3.31, 29.23], [-1.16, -0.49, 28.85], [-8.06, -4.55, 27.93], [3.49, -5.28, 27.51], [-2.95, -9.45, 26.83], [-6.28, -3.08, 26.56], [3.88, -7.25, 25.89], [0.39, -0.84, 25.55], [-6.55, -4.89, 24.58], [5.04, -5.63, 24.25], [-1.39, -9.8, 23.55], [2.82, -7.01, 23.28], [5.43, -7.6, 22.55], [-7.04, -4.75, 22.26], [3.34, -5.28, 21.27], [-2.47, -9.58, 20.92], [-6.59, -2.96, 20.31], [4.37, -7.4, 19.9], [0.3, -0.8, 19.25], [-5.37, -4.93, 18.97], [-2.47, -7.68, 31.19], [1.2, -8.53, 30.72], [-3.79, -5.52, 30.11], [-0.39, -6.29, 29.95], [2.25, -6.89, 29.23], [-2.66, -7.64, 28.85], [-0.52, -8.13, 27.93], [-4.8, -5.28, 27.51], [-2.2, -5.88, 26.83], [1.26, -6.65, 26.56], [-4.41, -7.25, 25.89], [-1.12, -7.99, 25.55], [0.99, -8.47, 24.58], [-3.25, -5.63, 24.25], [-0.65, -6.22, 23.54], [-5.47, -7.01, 23.28], [-2.87, -7.61, 22.55], [0.47, -8.33, 22.26], [-4.9, -5.27, 21.31], [-1.74, -5.97, 20.89], [0.88, -6.52, 20.32], [-3.92, -7.43, 19.91], [-1.26, -8.03, 19.31], [2.02, -8.51, 18.97], [-1.71, -4.11, 31.19], [1.96, -4.95, 30.72], [-3.03, -1.94, 30.11], [0.37, -2.71, 29.95], [3.01, -3.31, 29.23], [-1.91, -4.06, 28.85], [0.23, -4.55, 27.93], [-4.05, -1.71, 27.51], [-1.44, -2.3, 26.83], [2.01, -3.08, 26.56], [-3.66, -3.68, 25.89], [-0.37, -4.41, 25.55], [1.75, -4.89, 24.58], [-2.5, -2.05, 24.25], [0.12, -2.64, 23.54], [-4.71, -3.43, 23.27], [-2.1, -4.02, 22.54], [1.22, -4.75, 22.25], [-4.2, -1.69, 21.28], [-0.91, -2.38, 20.86], [1.75, -2.96, 20.31], [-3.14, -3.77, 19.92], [-0.48, -4.34, 19.2], [2.74, -5.04, 18.95]], "largest_force_eV_per_A": 0.037}, "run_times": ["structure search with the learned potential PET-MAD and D3 (204 atoms): 309 s on 16 vCPUs (AMD EPYC).", "r²SCAN+rVV10 relaxation of a slab in our DFT code, 3 runs (72 to 204 atoms): 30 to 309 s each on 16 vCPUs (AMD EPYC, Intel Xeon).", "r²SCAN+rVV10 single point of a slab in our DFT code, 3 runs (72 to 204 atoms): 65 to 309 s each on 16 vCPUs (Intel Xeon)."]}